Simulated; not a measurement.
{"formula": "Sr3LaMn4O12", "space_group": "Pmm2", "property": "Bader charges", "method": {"name": "r²SCAN+U (U = 1.7 eV on Mn), with Bader's analysis of the density", "program": "our DFT code", "known_error": "In our tests on over 100 crystals, our DFT code's and VASP's mean charges of an element differed by 0.01 e in the median, and by about 0.3 e at most, in perchlorates, where our DFT code's match a calculation with all the electrons."}, "notes": ["A Bader charge is not an oxidation state: in a salt it's usually smaller, and in an alloy it also counts how the atoms share the space.", "Our own script averages the atoms' charges, and gives any maximum of the density on a bond between two like atoms of a non-metal or metalloid to those atoms.", "Electrons between the atoms, as in an electride, count as an atom's unless the density has a maximum there.", "The remaining notes are on the crystal's structure and ground state.", "r²SCAN+U can choose the wrong magnetic order, or give one to a crystal that really has none."], "caution": "The crystal's structure or ground state is in some doubt; see the notes after the results.", "values": {"mean_charges_e": {"Sr": 1.62, "La": 2.17, "Mn": 1.96, "O": -1.24}, "mean_basin_volumes_Å3": {"Sr": 14.9, "La": 16.7, "Mn": 6.7, "O": 11.4}}, "structure": {"cell": {"a": 5.448, "b": 7.564, "c": 5.464}, "sites": [["Sr", "1a", 0, 0, 0], ["Sr", "1b", 0, 0.5, 0.0014], ["Sr", "1c", 0.5, 0, 0.5022], ["La", "1d", 0.5, 0.5, 0.5057], ["Mn", "2g", 0, 0.2483, 0.502], ["Mn", "2h", 0.5, 0.2482, 0.0026], ["O", "1a", 0, 0, 0.4771], ["O", "1b", 0, 0.5, 0.5255], ["O", "1c", 0.5, 0, 0.0262], ["O", "1d", 0.5, 0.5, 0.9743], ["O", "4i", 0.2525, 0.2428, 0.7498], ["O", "4i", 0.2542, 0.2672, 0.2565]], "relaxed_in": "r²SCAN+U (U = 1.7 eV on Mn)", "starting_structure": "a calculated one from the Materials Project"}, "ground_state": {"method": "r²SCAN+U", "program": "our DFT code", "energy_above_hull_meV_per_atom": 10, "magnetic_order": "antiferromagnetic"}, "notes_on_the_results": {"notes": ["The remaining notes are on the crystal's structure and ground state.", "The crystal's relaxation began in space group P2 with 20 atoms in the primitive cell, and ended within 0.03 Å of the higher symmetry of space group Pmm2.", "Against the structure on which the magnetic orders were first compared, the lowest one's relaxation strains the crystal by up to 1.1%.", "The crystal comes out as a metal with its U, which suits insulators: a U favours moments, and an order of charges or orbitals that would open a gap can be missed."]}, "run_times": {"this_property": ["Our DFT code, r²SCAN+U single point with Bader charges (20 atoms, 400 k-points, spin-polarised): 2.0 min on 16 vCPUs (AMD EPYC)."]}}